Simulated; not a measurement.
{"formula": "La2MnO2Se2", "space_group": "Cmc2_1", "property": "electric field gradients and quadrupole couplings", "method": {"name": "r²SCAN", "program": "dft", "known_error": "In our tests on 74 crystals, none a known magnet or with a U, 83 quadrupole couplings lay typically 10% from the measured ones, but small ones can be far off, and in four salts with nearly degenerate d orbitals Fe's Mössbauer splittings were mostly 1.6 to 3 times too large."}, "notes": ["The gradients are for atoms at rest. Vzz is the tensor's principal value of largest size. A coupling is the size of eQVzz/h, for the isotope's tabulated quadrupole moment Q (Stone, IAEA, INDC(NDS)-0833, 2021). A site's number counts its element's sites in the structure's order.", "The gradients are those of the magnetic state, whose order, uneven filling of the orbitals or slight distortion can give a site a gradient or an asymmetry that the structure's symmetry forbids. Where it makes a site's atoms differ, the largest is given. An NQR line leaves out the hyperfine field of that order, which would split it.", "The remaining notes are on the crystal's structure and ground state.", "r²SCAN can choose the wrong magnetic order, or give one to a crystal that really has none."], "caution": "Some of these results are doubtful; see the notes after them.", "structure": {"cell": {"a": 4.017, "b": 16.494, "c": 17.57}, "sites": [["La", "4a", 0, 0.0742, 0], ["La", "4a", 0, 0.0768, 0.3275], ["La", "4a", 0, 0.2258, 0.8224], ["La", "4a", 0, 0.2334, 0.5036], ["Mn", "4a", 0, 0.3645, 0.6644], ["Mn", "4a", 0, 0.4132, 0.136], ["O", "4a", 0, 0.2083, 0.9587], ["O", "4a", 0, 0.2115, 0.3682], ["O", "4a", 0, 0.3684, 0.776], ["O", "4a", 0, 0.3709, 0.553], ["Se", "4a", 0, 0.003, 0.1656], ["Se", "4a", 0, 0.2634, 0.1645], ["Se", "4a", 0, 0.4177, 0.9885], ["Se", "4a", 0, 0.4242, 0.3515]], "relaxed_in": "r²SCAN", "starting_structure": "a calculated one from the Materials Project"}, "values": {"sites": {"La1": {"Vzz_1e21_V_per_m2": 13.1, "asymmetry": 0.36, "isotope": "139La", "quadrupole_coupling_size_MHz": 65.1, "highest_NQR_line_MHz": 13.8}, "La2": {"Vzz_1e21_V_per_m2": 17.9, "asymmetry": 0.04, "isotope": "139La", "quadrupole_coupling_size_MHz": 89.4, "highest_NQR_line_MHz": 19.1}, "La3": {"Vzz_1e21_V_per_m2": 8.54, "asymmetry": 0.34, "isotope": "139La", "quadrupole_coupling_size_MHz": 42.5, "highest_NQR_line_MHz": 9.01}, "La4": {"Vzz_1e21_V_per_m2": 9.98, "asymmetry": 0.32, "isotope": "139La", "quadrupole_coupling_size_MHz": 49.7, "highest_NQR_line_MHz": 10.5}, "Mn1": {"Vzz_1e21_V_per_m2": -14.5, "asymmetry": 0.08, "Vzz_axis": "along c (towards a neighbouring O)", "isotope": "55Mn", "quadrupole_coupling_size_MHz": 116, "highest_NQR_line_MHz": 34.7}, "Mn2": {"Vzz_1e21_V_per_m2": -2.73, "asymmetry": 0.16, "Vzz_axis": "along b (towards a neighbouring Se)", "isotope": "55Mn", "quadrupole_coupling_size_MHz": 21.8, "highest_NQR_line_MHz": 6.5}, "O1": {"Vzz_1e21_V_per_m2": 0.75, "asymmetry": 0.31, "isotope": "17O", "quadrupole_coupling_size_MHz": 0.466, "highest_NQR_line_MHz": 0.137}, "O2": {"Vzz_1e21_V_per_m2": 0.81, "asymmetry": 0.42, "isotope": "17O", "quadrupole_coupling_size_MHz": 0.503, "highest_NQR_line_MHz": 0.146}, "O3": {"Vzz_1e21_V_per_m2": 2.62, "asymmetry": 0.05, "isotope": "17O", "quadrupole_coupling_size_MHz": 1.62, "highest_NQR_line_MHz": 0.486}, "O4": {"Vzz_1e21_V_per_m2": 2.5, "asymmetry": 0.06, "isotope": "17O", "quadrupole_coupling_size_MHz": 1.55, "highest_NQR_line_MHz": 0.464}, "Se1": {"Vzz_1e21_V_per_m2": -10.9, "asymmetry": 0.41}, "Se2": {"Vzz_1e21_V_per_m2": 6.24, "asymmetry": 0.91}, "Se3": {"Vzz_1e21_V_per_m2": 6.18, "asymmetry": 0.91}, "Se4": {"Vzz_1e21_V_per_m2": 2.9, "asymmetry": 0.52}}}, "ground_state": {"method": "r²SCAN", "program": "dft", "energy_above_hull_meV_per_atom": 18, "magnetic_order": "antiferromagnetic"}, "notes_on_the_results": {"notes": ["By Löwdin's projections, Mn1's d orbitals hold 5.29 electrons, and dxy + dx²−y² − (dxz + dyz)/2 − dz² is −0.03, with z along the axis of Vzz; Mn2's d orbitals hold 5.38 electrons, and dxy + dx²−y² − (dxz + dyz)/2 − dz² is −0.04, with z along the axis of Vzz. These counts move charge from anions to cations, so they compare only between sites with like neighbours, and to about 0.03 electron. A positive imbalance makes Vzz more positive, but uneven p orbitals, which aren't counted, often outweigh it.", "Where the asymmetry is near 1, Vzz's sign and axis say little.", "The remaining notes are on the crystal's structure and ground state.", "The crystal's relaxation began in space group Cc with 28 atoms in the primitive cell, and ended within 0.03 Å of the higher symmetry of space group Cmc2_1.", "The crystal lies 18 meV per atom above another structure of this formula, one built by analogy with a form of Ce₂MnO₂Se₂, in space group P-4m2.", "Without a U, the gap in r²SCAN of a compound with moments on an open d shell can be several times too narrow."]}, "run_times": {"this_property": ["r²SCAN single point with electric field gradients (28 atoms, 80 k-points, spin-polarised): 2.9 min on 16 vCPUs (AMD EPYC).", "r²SCAN single point (28 atoms, 80 k-points, spin-polarised): 3.1 min on 16 vCPUs (AMD EPYC).", "Together these used 96 vCPU-minutes."]}}